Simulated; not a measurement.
{"material": "amorphous Ti₀.₆Zn₀.₄O₁.₆ on SiGe", "family": "amorphous insulators on silicon, germanium and other cubic channels", "design": {"channel": "SiGe", "host": "Ti", "guest": "Zn", "share": 0.4, "nitrogen": 0}, "what": "one periodic stack of amorphous Ti₀.₆Zn₀.₄O₁.₆ and SiGe(001), with two interfaces", "formula": "Ti30Zn20Ge44O96Si44", "method": "A stack is periodic, with two abrupt interfaces on SiGe(001), and has no native oxide, interlayer, hydrogen or fixed charge. The insulator has just enough extra anions to take the electrons of the faces' cut bonds. The channel is an unstrained, ordered cell of eight atoms, and not a random alloy. The insulator was melted and quenched between the faces by the learned potential PET-MAD, with every mass set to 25 u, under restraints that keep the channel whole, its back bonds free of anions, the anions apart and the film unpolarised. Then r²SCAN relaxed it for up to about eight steps at one k-point, with the channel's inner planes held, and lined up the two sides by the potentials at their atoms. The insulator's edges are medians over 6 cells of the glass alone, which PET-MAD quenched and r²SCAN relaxed. They are from PBE0 with 1/ε∞ of exact exchange, in one snapshot of PET-MAD's zero-point and 300 K vibrations. The channel's edges are HSE06's at r²SCAN's lattice, with the valence edge raised as spin–orbit coupling raises r²SCAN's. The code is our DFT code, but for the channel's lattice and spin–orbit shift and the glass's ε∞, which are VASP's.", "check_against_measurements": {"summary": "This method failed its check, against internal photoemission from one group on 12 channels and photoemission from seven groups on silicon. Between channels, a change in the insulator's conduction edge over the channel's valence edge was 0.68 eV off (root mean square), where 0.5 was allowed and predicting no change gives 0.70. A change of insulator was 0.69 eV off for electrons, against 0.64, and 0.87 for holes, against 0.92. Without silica, both were about twice as far off as predicting no change. Against internal photoemission, the conduction edges of insulators other than silica lay 0.5 eV too low on silicon, on average, and 0.5 eV too high on germanium. Barriers for holes were 0.7 eV too high on average, and Al₂O₃'s and HfO₂'s on silicon 0.9 to 2.3 eV too high. Nine of the alloy channels weren't compared, SiGe among them. The channel's gap, which the barrier for electrons subtracts, is unchecked, as are the density, the permittivity and the bonds.", "properties": {}}, "caveats": ["The potential feels no long-range field, and it sets where the ions near the interface end up, and so the interface's dipole. Melting eight pairs again in r²SCAN moved their mean barriers by up to 0.7 eV, and the standard errors leave that out.", "A stack has a gap if r²SCAN gives it over 0.3 eV at its one k-point. The others are averaged in, and the mean is unsound if they are the majority.", "By our own rule, a cell is partly crystallised if its cations' strongest Bragg peak is over half a perfect crystal's. Glassy ones have 0.15 to 0.4 of it, and some lie between.", "The hybrid's gaps of these glasses can miss those of real films by about 2 eV either way. Silica's is 9.9 eV against a measured 8.9 (Afanas'ev and Stesmans, 2000)."], "this_stack": {"electron_barrier_ev": 0.749, "hole_barrier_ev": 3.3, "r2scan_gap_at_one_k_point_ev": 0.681}, "mean_of_all_stacks": {"electron_barrier_ev": 0.916, "hole_barrier_ev": 3.134, "percent_with_a_gap": 100.0}, "partly_crystallised": false, "strongest_bragg_peak_of_the_cations": 0.25, "mean_atom_of_the_channel_faces": {"bonds_to_insulator_anions": 2.062, "bonds_to_insulator_cations": 0.0, "bonds_along_the_face": 0.0, "share_with_under_four_bonds": 0.0}, "largest_force_left_ev_angstrom": 0.35, "quench_ps": 14.7, "structure_from_learned_potential": {"lattice_angstrom": [[11.106, 0.0, 0.0], [0.0, 11.106, 0.0], [0.0, 0.0, 32.606]], "sites_fractional": [["Si", 0.9774, 0.9764, 0.4282], ["Ge", 0.2675, 0.271, 0.4231], ["Si", 0.0151, 0.5225, 0.4266], ["Ge", 0.2329, 0.7285, 0.4277], ["Si", 0.5227, 0.0215, 0.4301], ["Ge", 0.728, 0.2235, 0.4168], ["Si", 0.4732, 0.483, 0.4328], ["Ge", 0.7671, 0.7644, 0.4262], ["Si", 0.1149, 0.3772, 0.3843], ["Ge", 0.385, 0.1229, 0.3845], ["Si", 0.1199, 0.8753, 0.3859], ["Ge", 0.3815, 0.6223, 0.3855], ["Si", 0.6127, 0.3818, 0.3855], ["Ge", 0.8808, 0.112, 0.3807], ["Si", 0.6177, 0.8766, 0.3861], ["Ge", 0.8801, 0.6269, 0.3822], ["Si", 0.0015, 0.2478, 0.3412], ["Ge", 0.2474, 0.0007, 0.3431], ["Si", 0.0052, 0.7512, 0.3405], ["Ge", 0.2458, 0.5011, 0.3418], ["Si", 0.502, 0.252, 0.3409], ["Ge", 0.7433, 0.9941, 0.3402], ["Si", 0.5026, 0.749, 0.3425], ["Ge", 0.7454, 0.5006, 0.3423], ["Si", 0.1223, 0.125, 0.298], ["Ge", 0.3778, 0.375, 0.298], ["Si", 0.1223, 0.625, 0.298], ["Ge", 0.3778, 0.875, 0.298], ["Si", 0.6223, 0.125, 0.298], ["Ge", 0.8778, 0.375, 0.298], ["Si", 0.6223, 0.625, 0.298], ["Ge", 0.8778, 0.875, 0.298], ["Si", 0.0027, 0.0, 0.2555], ["Ge", 0.2472, 0.25, 0.2555], ["Si", 0.0027, 0.5, 0.2555], ["Ge", 0.2472, 0.75, 0.2555], ["Si", 0.5027, 0.0, 0.2555], ["Ge", 0.7472, 0.25, 0.2555], ["Si", 0.5027, 0.5, 0.2555], ["Ge", 0.7472, 0.75, 0.2555], ["Si", 0.1223, 0.375, 0.2129], ["Ge", 0.3778, 0.125, 0.2129], ["Si", 0.1223, 0.875, 0.2129], ["Ge", 0.3778, 0.625, 0.2129], ["Si", 0.6223, 0.375, 0.2129], ["Ge", 0.8778, 0.125, 0.2129], ["Si", 0.6223, 0.875, 0.2129], ["Ge", 0.8778, 0.625, 0.2129], ["Si", 0.0027, 0.25, 0.1703], ["Ge", 0.2472, 0.0, 0.1703], ["Si", 0.0027, 0.75, 0.1703], ["Ge", 0.2472, 0.5, 0.1703], ["Si", 0.5027, 0.25, 0.1703], ["Ge", 0.7472, 0.0, 0.1703], ["Si", 0.5027, 0.75, 0.1703], ["Ge", 0.7472, 0.5, 0.1703], ["Si", 0.1223, 0.125, 0.1277], ["Ge", 0.3778, 0.375, 0.1277], ["Si", 0.1223, 0.625, 0.1277], ["Ge", 0.3778, 0.875, 0.1277], ["Si", 0.6223, 0.125, 0.1277], ["Ge", 0.8778, 0.375, 0.1277], ["Si", 0.6223, 0.625, 0.1277], ["Ge", 0.8778, 0.875, 0.1277], ["Si", 0.0073, 0.9988, 0.0833], ["Ge", 0.2509, 0.2443, 0.0847], ["Si", 0.9968, 0.5077, 0.086], ["Ge", 0.2581, 0.744, 0.0832], ["Si", 0.5043, 0.0013, 0.0865], ["Ge", 0.753, 0.2425, 0.0856], ["Si", 0.5036, 0.5, 0.0849], ["Ge", 0.7405, 0.7564, 0.083], ["Si", 0.115, 0.3712, 0.0488], ["Ge", 0.3936, 0.1291, 0.0413], ["Si", 0.1413, 0.8809, 0.0417], ["Ge", 0.3914, 0.6187, 0.0369], ["Si", 0.6237, 0.3694, 0.0461], ["Ge", 0.8786, 0.1181, 0.0396], ["Si", 0.595, 0.8662, 0.0414], ["Ge", 0.8798, 0.6398, 0.0408], ["Si", 0.983, 0.275, 0.0035], ["Ge", 0.3036, 0.9736, 0.9966], ["Si", 0.0412, 0.7389, 0.0025], ["Ge", 0.2255, 0.4974, 0.0029], ["Si", 0.5234, 0.2491, 0.997], ["Ge", 0.7091, 0.0148, 0.0038], ["Si", 0.4853, 0.733, 0.9789], ["Ge", 0.7631, 0.4812, 0.0056], ["Ti", 0.3351, 0.7581, 0.9092], ["O", 0.366, 0.7658, 0.6341], ["O", 0.4224, 0.64, 0.944], ["O", 0.1771, 0.228, 0.6985], ["Zn", 0.7151, 0.6965, 0.6396], ["Ti", 0.2614, 0.0745, 0.688], ["O", 0.6194, 0.1441, 0.9805], ["O", 0.9093, 0.1575, 0.8429], ["Ti", 0.7375, 0.4546, 0.583], ["O", 0.6157, 0.7559, 0.957], ["Ti", 0.016, 0.1633, 0.7197], ["O", 0.0267, 0.7996, 0.9576], ["Ti", 0.0362, 0.708, 0.9101], ["O", 0.2977, 0.1304, 0.7554], ["O", 0.709, 0.8857, 0.7302], ["O", 0.5874, 0.1452, 0.7406], ["O", 0.2958, 0.6908, 0.8028], ["O", 0.3384, 0.1707, 0.8741], ["O", 0.2768, 0.7485, 0.48], ["O", 0.7538, 0.3929, 0.5316], ["Ti", 0.4774, 0.5919, 0.5307], ["Zn", 0.3834, 0.4685, 0.93], ["Ti", 0.8553, 0.9261, 0.7454], ["Ti", 0.0598, 0.3719, 0.9199], ["O", 0.2307, 0.0466, 0.6379], ["O", 0.2121, 0.2263, 0.4707], ["O", 0.8797, 0.3743, 0.994], ["O", 0.4592, 0.9676, 0.4691], ["O", 0.5573, 0.8115, 0.7894], ["O", 0.8753, 0.0844, 0.7384], ["O", 0.7071, 0.4925, 0.9541], ["O", 0.8445, 0.7109, 0.9167], ["O", 0.5025, 0.7545, 0.5414], ["O", 0.6795, 0.3251, 0.6969], ["O", 0.8139, 0.2794, 0.4579], ["Zn", 0.7306, 0.488, 0.6966], ["O", 0.3109, 0.0674, 0.9527], ["O", 0.3305, 0.481, 0.7866], ["Ti", 0.8185, 0.0172, 0.8367], ["O", 0.1234, 0.3075, 0.8752], ["Zn", 0.9019, 0.6842, 0.4967], ["O", 0.4035, 0.3348, 0.7224], ["O", 0.3939, 0.9753, 0.8256], ["O", 0.566, 0.5804, 0.806], ["O", 0.4595, 0.2228, 0.8117], ["O", 0.6772, 0.5258, 0.6383], ["Ti", 0.3114, 0.1157, 0.8108], ["O", 0.9457, 0.372, 0.8226], ["O", 0.992, 0.2706, 0.5205], ["O", 0.6573, 0.0322, 0.821], ["O", 0.7145, 0.2896, 0.8072], ["Zn", 0.5145, 0.1175, 0.624], ["O", 0.7513, 0.6948, 0.4743], ["O", 0.2636, 0.9077, 0.8919], ["O", 0.3205, 0.5915, 0.5473], ["O", 0.1236, 0.6136, 0.4381], ["O", 0.9015, 0.3476, 0.9042], ["Zn", 0.6451, 0.3527, 0.9267], ["O", 0.2874, 0.9099, 0.7089], ["O", 0.6267, 0.1195, 0.4414], ["O", 0.6127, 0.8114, 0.6182], ["O", 0.771, 0.3165, 0.6127], ["Ti", 0.4757, 0.8326, 0.5941], ["O", 0.0313, 0.7953, 0.8631], ["O", 0.0442, 0.7367, 0.5171], ["O", 0.0433, 0.4944, 0.6415], ["Zn", 0.6676, 0.0761, 0.9133], ["O", 0.8792, 0.8759, 0.4418], ["Zn", 0.275, 0.6055, 0.6101], ["Ti", 0.0656, 0.239, 0.8261], ["Ti", 0.1341, 0.8593, 0.7325], ["O", 0.5079, 0.2859, 0.6404], ["O", 0.509, 0.8478, 0.7003], ["Ti", 0.6984, 0.6193, 0.8361], ["O", 0.0132, 0.5435, 0.9158], ["O", 0.5048, 0.5443, 0.4768], ["O", 0.131, 0.863, 0.7853], ["Ti", 0.6057, 0.1766, 0.795], ["Zn", 0.8358, 0.5269, 0.9152], ["O", 0.2086, 0.7045, 0.7178], ["Zn", 0.974, 0.7422, 0.8101], ["Zn", 0.037, 0.4196, 0.693], ["O", 0.0328, 0.0397, 0.468], ["O", 0.0601, 0.2526, 0.7643], ["O", 0.9488, 0.4978, 0.4711], ["O", 0.1738, 0.0951, 0.5449], ["Zn", 0.9243, 0.492, 0.781], ["O", 0.3652, 0.5122, 0.6446], ["O", 0.1298, 0.6713, 0.5895], ["O", 0.225, 0.4364, 0.9518], ["Zn", 0.3523, 0.4928, 0.7011], ["Ti", 0.3677, 0.0369, 0.9011], ["Ti", 0.8782, 0.3622, 0.498], ["O", 0.4533, 0.9955, 0.5905], ["O", 0.526, 0.9748, 0.8956], ["Zn", 0.263, 0.0085, 0.5826], ["Ti", 0.1922, 0.7215, 0.5349], ["Ti", 0.8132, 0.3155, 0.8541], ["O", 0.8987, 0.4985, 0.7219], ["O", 0.064, 0.6027, 0.787], ["Ti", 0.212, 0.5992, 0.7664], ["O", 0.5663, 0.505, 0.5679], ["O", 0.9316, 0.2531, 0.6811], ["Ti", 0.3615, 0.77, 0.6905], ["Ti", 0.2429, 0.2983, 0.7491], ["O", 0.7029, 0.6542, 0.7136], ["O", 0.6755, 0.1042, 0.6585], ["O", 0.4302, 0.7449, 0.8627], ["O", 0.2789, 0.8521, 0.5537], ["Zn", 0.1551, 0.9095, 0.843], ["O", 0.7364, 0.4828, 0.8657], ["O", 0.3992, 0.4813, 0.8705], ["O", 0.796, 0.9515, 0.884], ["O", 0.3742, 0.3799, 0.4413], ["O", 0.6611, 0.7638, 0.8655], ["Ti", 0.5166, 0.2462, 0.6963], ["O", 0.8783, 0.9019, 0.8013], ["O", 0.2318, 0.2852, 0.808], ["O", 0.889, 0.6996, 0.6474], ["O", 0.9649, 0.8134, 0.7252], ["O", 0.3815, 0.8425, 0.9683], ["O", 0.1258, 0.6226, 0.9967], ["O", 0.4342, 0.1007, 0.682], ["O", 0.056, 0.2539, 0.9615], ["Ti", 0.9856, 0.61, 0.6124], ["Ti", 0.4062, 0.5816, 0.8232], ["O", 0.743, 0.9611, 0.9542], ["Zn", 0.5978, 0.0029, 0.7028], ["O", 0.6926, 0.2315, 0.8903], ["Ti", 0.1017, 0.1543, 0.5031], ["Ti", 0.7724, 0.2374, 0.6606], ["Ti", 0.7259, 0.8158, 0.918], ["O", 0.4891, 0.3324, 0.9568], ["Zn", 0.5139, 0.4553, 0.6251], ["Zn", 0.8929, 0.6671, 0.7064], ["Zn", 0.3591, 0.3302, 0.8489], ["Ti", 0.5821, 0.7434, 0.7371], ["O", 0.8274, 0.6371, 0.804], ["O", 0.8652, 0.5567, 0.5772], ["O", 0.094, 0.0167, 0.712], ["O", 0.2042, 0.6762, 0.9052], ["O", 0.1862, 0.4543, 0.7266], ["O", 0.4427, 0.6466, 0.7219], ["Ti", 0.5221, 0.8744, 0.8388], ["O", 0.1475, 0.0832, 0.8283], ["Zn", 0.3935, 0.8609, 0.5048]]}, "structure_after_r2scan": {"lattice_angstrom": [[11.106, 0.0, 0.0], [0.0, 11.106, 0.0], [0.0, 0.0, 32.606]], "sites_fractional": [["Si", 0.9767, 0.9779, 0.4268], ["Ge", 0.2677, 0.273, 0.4225], ["Si", 0.0161, 0.5233, 0.4249], ["Ge", 0.2309, 0.7296, 0.4259], ["Si", 0.5213, 0.0214, 0.4279], ["Ge", 0.7265, 0.2238, 0.4166], ["Si", 0.4721, 0.4843, 0.4308], ["Ge", 0.7674, 0.7663, 0.425], ["Si", 0.1152, 0.3754, 0.3842], ["Ge", 0.3829, 0.1257, 0.384], ["Si", 0.1198, 0.8764, 0.3855], ["Ge", 0.3805, 0.6247, 0.3847], ["Si", 0.6135, 0.3813, 0.3857], ["Ge", 0.8792, 0.1152, 0.3805], ["Si", 0.6179, 0.8756, 0.3857], ["Ge", 0.8794, 0.6282, 0.3816], ["Si", 0.0013, 0.2481, 0.3405], ["Ge", 0.2478, 0.0009, 0.3423], ["Si", 0.0052, 0.7518, 0.34], ["Ge", 0.2454, 0.5003, 0.3415], ["Si", 0.5019, 0.2525, 0.3405], ["Ge", 0.7434, 0.9938, 0.3399], ["Si", 0.5029, 0.7498, 0.3416], ["Ge", 0.7453, 0.4996, 0.3417], ["Si", 0.1223, 0.125, 0.298], ["Ge", 0.3778, 0.375, 0.298], ["Si", 0.1223, 0.625, 0.298], ["Ge", 0.3778, 0.875, 0.298], ["Si", 0.6223, 0.125, 0.298], ["Ge", 0.8778, 0.375, 0.298], ["Si", 0.6223, 0.625, 0.298], ["Ge", 0.8778, 0.875, 0.298], ["Si", 0.0027, 0.0, 0.2555], ["Ge", 0.2472, 0.25, 0.2555], ["Si", 0.0027, 0.5, 0.2555], ["Ge", 0.2472, 0.75, 0.2555], ["Si", 0.5027, 0.0, 0.2555], ["Ge", 0.7472, 0.25, 0.2555], ["Si", 0.5027, 0.5, 0.2555], ["Ge", 0.7472, 0.75, 0.2555], ["Si", 0.1223, 0.375, 0.2129], ["Ge", 0.3778, 0.125, 0.2129], ["Si", 0.1223, 0.875, 0.2129], ["Ge", 0.3778, 0.625, 0.2129], ["Si", 0.6223, 0.375, 0.2129], ["Ge", 0.8778, 0.125, 0.2129], ["Si", 0.6223, 0.875, 0.2129], ["Ge", 0.8778, 0.625, 0.2129], ["Si", 0.0027, 0.25, 0.1703], ["Ge", 0.2472, 0.0, 0.1703], ["Si", 0.0027, 0.75, 0.1703], ["Ge", 0.2472, 0.5, 0.1703], ["Si", 0.5027, 0.25, 0.1703], ["Ge", 0.7472, 0.0, 0.1703], ["Si", 0.5027, 0.75, 0.1703], ["Ge", 0.7472, 0.5, 0.1703], ["Si", 0.1223, 0.125, 0.1277], ["Ge", 0.3778, 0.375, 0.1277], ["Si", 0.1223, 0.625, 0.1277], ["Ge", 0.3778, 0.875, 0.1277], ["Si", 0.6223, 0.125, 0.1277], ["Ge", 0.8778, 0.375, 0.1277], ["Si", 0.6223, 0.625, 0.1277], ["Ge", 0.8778, 0.875, 0.1277], ["Si", 0.0052, 0.0, 0.0834], ["Ge", 0.2488, 0.2455, 0.0852], ["Si", 0.995, 0.5082, 0.0858], ["Ge", 0.2575, 0.7435, 0.0831], ["Si", 0.5033, 0.0019, 0.0863], ["Ge", 0.7528, 0.2418, 0.0856], ["Si", 0.5028, 0.4997, 0.085], ["Ge", 0.7391, 0.7572, 0.0829], ["Si", 0.1107, 0.3688, 0.0488], ["Ge", 0.3886, 0.1291, 0.0415], ["Si", 0.136, 0.878, 0.0419], ["Ge", 0.3869, 0.6139, 0.0362], ["Si", 0.6213, 0.3674, 0.0464], ["Ge", 0.8754, 0.116, 0.0385], ["Si", 0.5915, 0.8652, 0.0403], ["Ge", 0.8757, 0.6393, 0.0395], ["Si", 0.9785, 0.274, 0.0039], ["Ge", 0.2984, 0.9702, 0.9985], ["Si", 0.0385, 0.7364, 0.002], ["Ge", 0.2185, 0.4945, 0.0032], ["Si", 0.5196, 0.2469, 0.9977], ["Ge", 0.7048, 0.0138, 0.0031], ["Si", 0.4793, 0.7329, 0.9805], ["Ge", 0.7603, 0.4777, 0.006], ["Ti", 0.3276, 0.7487, 0.9098], ["O", 0.3795, 0.7593, 0.6327], ["O", 0.4172, 0.638, 0.944], ["O", 0.1823, 0.2391, 0.6951], ["Zn", 0.7219, 0.7059, 0.6409], ["Ti", 0.2637, 0.0808, 0.6867], ["O", 0.6162, 0.1444, 0.9798], ["O", 0.9079, 0.1575, 0.8429], ["Ti", 0.7385, 0.463, 0.5823], ["O", 0.6084, 0.7516, 0.9564], ["Ti", 0.0247, 0.1723, 0.7187], ["O", 0.0224, 0.7975, 0.9568], ["Ti", 0.0273, 0.7052, 0.9099], ["O", 0.2956, 0.1427, 0.7555], ["O", 0.7121, 0.9046, 0.7295], ["O", 0.5848, 0.1621, 0.7398], ["O", 0.2919, 0.677, 0.7991], ["O", 0.3324, 0.1542, 0.8739], ["O", 0.2757, 0.7518, 0.4785], ["O", 0.7564, 0.3987, 0.5319], ["Ti", 0.479, 0.5967, 0.5284], ["Zn", 0.3793, 0.4661, 0.9317], ["Ti", 0.8614, 0.9362, 0.7444], ["Ti", 0.0579, 0.3697, 0.9214], ["O", 0.233, 0.0512, 0.6367], ["O", 0.2161, 0.2237, 0.4704], ["O", 0.8796, 0.376, 0.9922], ["O", 0.4562, 0.9699, 0.4672], ["O", 0.5685, 0.8047, 0.7909], ["O", 0.8847, 0.0937, 0.7389], ["O", 0.7018, 0.4864, 0.9544], ["O", 0.8387, 0.7099, 0.9165], ["O", 0.5047, 0.7592, 0.5404], ["O", 0.6744, 0.3381, 0.6956], ["O", 0.8102, 0.2753, 0.4592], ["Zn", 0.7167, 0.503, 0.6953], ["O", 0.3051, 0.0639, 0.9541], ["O", 0.3137, 0.466, 0.7823], ["Ti", 0.8175, 0.0173, 0.8352], ["O", 0.1188, 0.3017, 0.8768], ["Zn", 0.902, 0.6864, 0.4947], ["O", 0.3915, 0.3427, 0.718], ["O", 0.3906, 0.9662, 0.8207], ["O", 0.5527, 0.5641, 0.8082], ["O", 0.4562, 0.2213, 0.8135], ["O", 0.672, 0.5366, 0.6363], ["Ti", 0.3091, 0.109, 0.8107], ["O", 0.9451, 0.3715, 0.8219], ["O", 0.9943, 0.2732, 0.5188], ["O", 0.667, 0.0466, 0.816], ["O", 0.7105, 0.3045, 0.8069], ["Zn", 0.5164, 0.1233, 0.6229], ["O", 0.7503, 0.6967, 0.4734], ["O", 0.2605, 0.9012, 0.8909], ["O", 0.3224, 0.5967, 0.5447], ["O", 0.125, 0.6126, 0.4374], ["O", 0.8965, 0.3461, 0.9034], ["Zn", 0.6446, 0.3422, 0.9289], ["O", 0.2892, 0.9148, 0.7072], ["O", 0.6259, 0.1181, 0.4399], ["O", 0.624, 0.8196, 0.6157], ["O", 0.7732, 0.327, 0.6132], ["Ti", 0.4851, 0.8367, 0.593], ["O", 0.0269, 0.7904, 0.8618], ["O", 0.0444, 0.7369, 0.5153], ["O", 0.0578, 0.4922, 0.6417], ["Zn", 0.6647, 0.0695, 0.9107], ["O", 0.8785, 0.878, 0.4408], ["Zn", 0.2813, 0.6176, 0.6066], ["Ti", 0.062, 0.2393, 0.8268], ["Ti", 0.1379, 0.8629, 0.7309], ["O", 0.5063, 0.2926, 0.6388], ["O", 0.5116, 0.8666, 0.698], ["Ti", 0.687, 0.6153, 0.8356], ["O", 0.0058, 0.5409, 0.9155], ["O", 0.5058, 0.5488, 0.4746], ["O", 0.1348, 0.8625, 0.7833], ["Ti", 0.605, 0.1895, 0.7946], ["Zn", 0.8292, 0.5259, 0.9163], ["O", 0.2108, 0.7081, 0.7151], ["Zn", 0.9659, 0.7391, 0.8093], ["Zn", 0.0082, 0.4241, 0.6922], ["O", 0.0318, 0.0424, 0.4667], ["O", 0.0668, 0.2555, 0.7645], ["O", 0.9472, 0.4966, 0.469], ["O", 0.1724, 0.0938, 0.544], ["Zn", 0.9141, 0.4925, 0.7814], ["O", 0.352, 0.5019, 0.6391], ["O", 0.1299, 0.6752, 0.5879], ["O", 0.2172, 0.434, 0.9514], ["Zn", 0.265, 0.416, 0.6762], ["Ti", 0.3622, 0.0264, 0.9039], ["Ti", 0.8786, 0.3631, 0.4971], ["O", 0.4547, 0.9985, 0.5907], ["O", 0.5205, 0.9637, 0.8926], ["Zn", 0.2651, 0.0091, 0.5814], ["Ti", 0.1933, 0.7254, 0.5322], ["Ti", 0.8096, 0.3171, 0.8552], ["O", 0.8827, 0.5061, 0.7222], ["O", 0.0549, 0.6082, 0.7808], ["Ti", 0.2042, 0.5952, 0.7604], ["O", 0.5656, 0.5116, 0.5662], ["O", 0.9298, 0.2618, 0.6817], ["Ti", 0.3703, 0.7748, 0.6899], ["Ti", 0.2465, 0.3104, 0.754], ["O", 0.7055, 0.6737, 0.7087], ["O", 0.6769, 0.1142, 0.6573], ["O", 0.4168, 0.7337, 0.8606], ["O", 0.2804, 0.8542, 0.5526], ["Zn", 0.1488, 0.9071, 0.8423], ["O", 0.7346, 0.4837, 0.8656], ["O", 0.3821, 0.4743, 0.8705], ["O", 0.7825, 0.9468, 0.8813], ["O", 0.3713, 0.3844, 0.4409], ["O", 0.6495, 0.7534, 0.8668], ["Ti", 0.5112, 0.2592, 0.6954], ["O", 0.8806, 0.9023, 0.7997], ["O", 0.2302, 0.2821, 0.8118], ["O", 0.8973, 0.6969, 0.6477], ["O", 0.9674, 0.8233, 0.7222], ["O", 0.3753, 0.8409, 0.9675], ["O", 0.126, 0.6234, 0.994], ["O", 0.4341, 0.1101, 0.6812], ["O", 0.0489, 0.2498, 0.9611], ["Ti", 0.9933, 0.609, 0.6127], ["Ti", 0.3927, 0.5647, 0.8212], ["O", 0.7357, 0.9587, 0.9528], ["Zn", 0.5993, 0.0198, 0.703], ["O", 0.6876, 0.2278, 0.889], ["Ti", 0.1026, 0.1548, 0.5019], ["Ti", 0.7697, 0.2484, 0.6607], ["Ti", 0.7172, 0.8124, 0.9183], ["O", 0.4834, 0.328, 0.9567], ["Zn", 0.511, 0.4628, 0.6237], ["Zn", 0.8939, 0.6748, 0.7074], ["Zn", 0.3545, 0.316, 0.8547], ["Ti", 0.5881, 0.7637, 0.7353], ["O", 0.8174, 0.636, 0.8033], ["O", 0.8703, 0.5599, 0.578], ["O", 0.0996, 0.0255, 0.7113], ["O", 0.1961, 0.671, 0.9046], ["O", 0.1644, 0.451, 0.7244], ["O", 0.4542, 0.6702, 0.7228], ["Ti", 0.5089, 0.8589, 0.8396], ["O", 0.1448, 0.0785, 0.8262], ["Zn", 0.3939, 0.8642, 0.5037]]}, "definitions": "The barrier for holes is the channel's valence edge less the insulator's, and that for electrons is the insulator's conduction edge less the channel's. By our own rule, the glass's valence edge passes over one filled level for every 20 anions, which in oxides usually puts it 0.2 to 0.7 eV under the highest, and with nitrogen can put it further. Its conduction edge passes over up to as many empty levels that are spread over fewer than ten atoms.", "run_times": ["r²SCAN and HSE06 on the channel's crystal in our DFT code (8 atoms): 40 s on 16 vCPUs (AMD EPYC).", "melt, quench and vibrations of the glass with PET-MAD, 6 runs (117 atoms): 964 to 1,126 s each on 4 vCPUs (Intel Xeon).", "r²SCAN relaxation of the glass in our DFT code, 6 runs (117 atoms): 205 to 996 s each on 16 vCPUs (AMD EPYC, Intel Xeon).", "levels of the glass in our DFT code, once with HSE06 and twice with dielectric-dependent PBE0, 6 runs (117 atoms): 366 to 647 s each on 16 vCPUs (AMD EPYC, Intel Xeon).", "melt and quench of the insulator on the channel with PET-MAD, 10 runs (234 atoms): 597 to 1,031 s each on 16 vCPUs (AMD EPYC, Intel Xeon).", "r²SCAN relaxation of the stack in our DFT code, 10 runs (234 atoms): 188 to 335 s each on 16 vCPUs (AMD EPYC)."]}